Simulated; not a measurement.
{"formula": "Ca2Zn3Al5", "space_group": "Ibam", "property": "optical response and colour of a metal", "method": {"name": "r²SCAN", "program": "dft", "known_error": "In our tests on 21 metals, its reflectance near 633 nm missed the measured one by 4 percentage points in the median, but by 19 to 28 in copper, TiN and AuAl₂, and in an earlier test by 38 in VN."}, "notes": ["The spectrum is that of independent particles, without local fields or spin–orbit coupling. The free electrons' damping isn't calculated, but taken as 0.1 eV. The transitions between bands are smeared by 0.1 eV, and their lifetimes, which would smooth peaks and dips, are left out.", "A reflectance is a flat surface's at normal incidence, and the colour is that of its mirror reflection in daylight. They and ε are means over polarisations. The film is free-standing and has that mean ε, and the sunlight is AM1.5G. The sphere is far smaller than the wavelength, and a value for a range is a mean over photon energy.", "The lowest plasmon is taken as the first energy at which ε₁ rises through zero with an ε₂ under 2, or under 5 if that zero is sharp. The strongest peak of energy loss can lie far higher. Over 8 eV ε₁ often grazes zero, so the plasmon can be many eV wide, and another zero could have counted. Its energy hasn't been tested against measurement."], "structure": {"cell": {"a": 11.343, "b": 11.718, "c": 5.854}, "sites": [["Ca", "8j", 0.2506, 0.127, 0], ["Zn", "4a", 0, 0, 0.25], ["Zn", "8j", 0.1406, 0.3767, 0], ["Al", "4b", 0.5, 0, 0.25], ["Al", "8g", 0, 0.2533, 0.25], ["Al", "8j", 0.1394, 0.8792, 0]], "relaxed_in": "r²SCAN", "starting_structure": "a calculated one from the Alexandria database"}, "values": {"unscreened_plasma_energy_of_free_electrons_eV": 4.79, "least_unscreened_plasma_energy_over_polarisations_eV": 3.68, "polarisation_of_plasmon_and_onset": "along b", "lowest_plasmon_eV": 13.16, "interband_onset_eV": null, "reflectance_percent": {"450 nm": 58, "550 nm": 56, "633 nm": 56, "650 nm": 56}, "permittivity_at_633_nm": {"ε1": 2.4, "ε2": 25}, "interband_ε2": {"0.5 eV": 22, "0.75 eV": 26, "1 eV": 21, "1.25 eV": 16, "1.5 eV": 25, "2 eV": 25, "3 eV": 24, "5 eV": 4.6}, "colour_CIELAB": {"L*": 80, "a*": 2, "b*": -2, "C*": 3}, "sunlight_absorbed_by_an_opaque_piece_percent": 41, "daylight_through_a_10_nm_film_percent": 19, "width_of_hyperbolic_range_eV": 0.0, "absorption_of_a_small_sphere_in_water_um2_per_um3": {"400 to 700 nm": 11, "700 to 1350 nm": 5.4}, "mean_interband_ε2_from_800_to_2500_nm": 21}, "ground_state": {"method": "r²SCAN", "program": "dft", "energy_above_hull_meV_per_atom": 18, "magnetic_order": "none"}, "notes_on_the_results": {"notes": ["The free electrons' plasma energy is 4.79 eV (3.7 along a, 5.4 along b and 5.1 along c). The plasmon is given for light polarised along b, where the crystal conducts best. That polarisation's ε₁ first rises through zero at 1.29 eV, but with an ε₂ of 17 that is too damped to count as a plasmon. The lowest zero that is sharp, or has little loss, is the plasmon at 13.16 eV.", "Up to 8 eV, the mean ε₂ of the transitions between bands has a local peak of 27 at 1.7 eV. For light polarised along b, the ε₂ of the transitions between bands is already over 1 at 0.3 eV, the lowest energy that is looked at, so no onset is given. A clear window, in which it stays under 1 just above the plasmon, is looked for only where the plasmon lies under 5 eV.", "At 633 nm, by axis, ε is 6.8 + 28i along a, 0.67 + 24i along b and −0.37 + 23i along c.", "Between 0.5 and 5 eV, a small sphere of it in water absorbs with its most prominent peak at 1.23 eV, where its cross-section for each volume is 6.8 μm² per μm³ and ε is −3.8 + 16i for the polarisation that absorbs most. By 5 eV that cross-section has risen further, to 82. The sphere's plasmon needs ε₁ near −3.5 and a small ε₂.", "From 1.68 eV to 2.41 eV, ε₁ is negative for one polarisation and positive for another, and that is the widest of several such stretches. But to count as hyperbolic it has to be larger in size than ε₂ in both, and no such range is 0.05 eV wide. Within that stretch it comes nearest at 2.28 eV, where ε is 3.6 + 25i along a, −1.6 + 21i along b and −1.8 + 21i along c."]}, "run_times": {"this_property": ["r²SCAN single point with independent-particle optics (20 atoms, 160 k-points, 80-point k-mesh for the optics, 205 bands, k·p interpolation between the k-points): 53 s on 16 vCPUs (AMD EPYC)."]}}